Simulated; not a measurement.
{"formula": "TlPrP2S7", "space_group": "P2_1/c", "property": "band gap under pressure", "method": {"name": "r²SCAN+rVV10, from cells of slightly less and more volume with the shape and atoms relaxed, at 0 K", "program": "our DFT code", "known_error": "In our tests of r²SCAN on nine mostly stiff crystals without moments, the gap's dE/d ln V was on average 1.0 eV from the measured one and its dE/dP 7 meV per GPa, though a soft crystal's error per GPa can be many times that; none of those tests used our PAW files with 4f in the core."}, "notes": ["With 4f held in the core, the band edges are those of the other electrons, and the real crystal may have a 4f level between them.", "The slopes leave out spin–orbit coupling, which can change them.", "The remaining notes are on the crystal's structure and ground state.", "Pr is calculated as trivalent, with its 4f electrons held in the core, so their moment and levels are left out. Its PAW file is pslibrary's, regenerated with an added f projector that was set by agreement with VASP.", "The gap in r²SCAN+rVV10 is usually too narrow, but the 4f levels that are left out, above all Pr's and Tb's, can really lie inside a wide gap, and make the real one narrower still.", "The ground state's values with spin–orbit coupling are our DFT code's without it, plus the changes that VASP finds in r²SCAN, since our DFT code can't add it with our PAW files that hold 4f electrons in the core."], "structure": {"cell": {"a": 9.668, "b": 12.28, "c": 9.052, "beta": 90.42}, "sites": [["Tl", "4e", 0.1044, 0.19, 0.1263], ["Pr", "4e", 0.355, 0.6432, 0.6085], ["P", "4e", 0.2209, 0.5982, 0.9776], ["P", "4e", 0.3108, 0.0387, 0.8006], ["S", "4e", 0.1219, 0.7038, 0.111], ["S", "4e", 0.1246, 0.5539, 0.7903], ["S", "4e", 0.1584, 0.5219, 0.4278], ["S", "4e", 0.2462, 0.0576, 0.5775], ["S", "4e", 0.3492, 0.1959, 0.8545], ["S", "4e", 0.4093, 0.6628, 0.9309], ["S", "4e", 0.479, 0.5601, 0.3178]], "relaxed_in": "r²SCAN+rVV10", "starting_structure": "a calculated one from the Materials Project"}, "values": {"gap_slope_with_pressure_meV_per_GPa": -49.2, "gap_slope_with_log_volume_eV": 1.41, "least_direct_gap_slope_with_log_volume_eV": 1.37, "hydrostatic_bulk_modulus_GPa": 28.7}, "ground_state": {"method": "r²SCAN+rVV10", "program": "our DFT code", "energy_above_hull_meV_per_atom": 0, "band_gap_eV": 2.73, "band_gap_with_spin_orbit_eV": 2.69, "magnetic_order_without_4f_moments": "none"}, "notes_on_the_results": {"notes": ["With 2% less and more volume (steps of 0.02 in ln V), and the shape and atoms relaxed, the pressure changes by +0.61 and −0.53 GPa, which is a bulk modulus of 28.7 GPa. Each 1% of volume changes a by 0.41%, b by 0.40% and c by 0.19%, and the angles too.", "The r²SCAN+rVV10 gap changes by −30 meV when squeezed and by +27 meV when stretched, so dE/d ln V is 1.41 eV and dE/dP is −49.2 meV per GPa.", "The least direct gap changes by −29 meV when squeezed and by +26 meV when stretched, so its dE/d ln V is 1.37 eV and its dE/dP is −47.7 meV per GPa."]}, "run_times": {"this_property": ["Our DFT code, r²SCAN+rVV10 relaxation in a fixed cell, 7 runs (44 atoms, 36 k-points): from 33 s (4 steps) to 68 s (6 steps) on 16 vCPUs, summing to 5.5 min.", "Our DFT code, r²SCAN+rVV10 single point with band energies, 3 runs (44 atoms, 12 k-points, bands at 23 k-points): 20 to 33 s each on 16 vCPUs, summing to 74 s.", "Together these used 1.8 vCPU-hours."]}}